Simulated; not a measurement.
{"formula": "Cr5Rh6Al", "space_group": "Immm", "property": "electric field gradients and quadrupole couplings", "method": {"name": "r²SCAN", "program": "dft", "known_error": "In our tests on 74 crystals, none a known magnet or with a U, 83 quadrupole couplings lay typically 10% from the measured ones, but small ones can be far off, and in four salts with nearly degenerate d orbitals Fe's Mössbauer splittings were mostly 1.6 to 3 times too large."}, "notes": ["The gradients are for atoms at rest. Vzz is the tensor's principal value of largest size. A coupling is the size of eQVzz/h, for the isotope's tabulated quadrupole moment Q (Stone, IAEA, INDC(NDS)-0833, 2021). A site's number counts its element's sites in the structure's order.", "The gradients are those of the magnetic state, whose order, uneven filling of the orbitals or slight distortion can give a site a gradient or an asymmetry that the structure's symmetry forbids. Where it makes a site's atoms differ, the largest is given. An NQR line leaves out the hyperfine field of that order, which would split it.", "The remaining notes are on the crystal's structure and ground state.", "r²SCAN puts the magnetic metals Cr, Fe and Co too low in energy beside many of their compounds, so one that has been made can seem unstable, most of all where that element is among its competing phases.", "r²SCAN can give a metal moments that are too large, or that the real one lacks, and can choose the wrong order.", "r²SCAN's large moments on Cr made several metals' volumes over 5% too large in our tests."], "caution": "Some of these results are doubtful; see the notes after them.", "values": {"sites": {"Cr1": {"Vzz_1e21_V_per_m2": -0.88, "asymmetry": 0.75, "isotope": "53Cr", "quadrupole_coupling_size_MHz": 3.2, "highest_NQR_line_MHz": 1.74}, "Cr2": {"Vzz_1e21_V_per_m2": -0.34, "asymmetry": 0.95, "isotope": "53Cr", "quadrupole_coupling_size_MHz": 1.25, "highest_NQR_line_MHz": 0.712}, "Cr3": {"Vzz_1e21_V_per_m2": -0.92, "asymmetry": 0.12, "isotope": "53Cr", "quadrupole_coupling_size_MHz": 3.33, "highest_NQR_line_MHz": 1.67}, "Rh1": {"Vzz_1e21_V_per_m2": 3.12, "asymmetry": 0.84}, "Rh2": {"Vzz_1e21_V_per_m2": 4.43, "asymmetry": 0.24}, "Al": {"Vzz_1e21_V_per_m2": 0.66, "asymmetry": 0.17, "Vzz_axis": "along c", "isotope": "27Al", "quadrupole_coupling_size_MHz": 2.34, "highest_NQR_line_MHz": 0.698}}}, "structure": {"cell": {"a": 3.974, "b": 6.937, "c": 11.827}, "sites": [["Cr", "2a", 0, 0, 0], ["Cr", "4i", 0, 0, 0.3188], ["Cr", "4j", 0.5, 0, 0.154], ["Rh", "4h", 0, 0.2244, 0.5], ["Rh", "8l", 0, 0.2632, 0.1666], ["Al", "2d", 0.5, 0, 0.5]], "relaxed_in": "r²SCAN", "starting_structure": "a calculated one from the Alexandria database"}, "ground_state": {"method": "r²SCAN", "program": "dft", "energy_above_hull_meV_per_atom": 35, "magnetic_order": "antiferromagnetic"}, "notes_on_the_results": {"notes": ["By Löwdin's projections, Al's p orbital along the axis of Vzz holds 0.80 electrons, and the two across it 0.81 each on average. These counts move charge from anions to cations, so they compare only between sites with like neighbours, and to about 0.03 electron. In our tests an imbalance of under 0.2 electron followed the gradient poorly.", "At Cr1, Cr2, Cr3, Rh1 and Rh2, a coarser mesh of k-points may change the gradient by up to a quarter, or by 0.04 × 10²¹ V/m² where it is small.", "Where the asymmetry is near 1, Vzz's sign and axis say little."]}, "run_times": {"this_property": ["r²SCAN single point with electric field gradients, 2 runs (24 atoms, spin-polarised): 1.9 min (270 k-points) and 2.8 min (576 k-points) on 16 vCPUs (Intel Xeon).", "r²SCAN single point (24 atoms, 288 k-points, spin-polarised): 2.5 min on 16 vCPUs (Intel Xeon).", "Together these used 1.9 vCPU-hours."]}}